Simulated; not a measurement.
{"formula": "MgAlCrS4", "space_group": "Imma", "property": "orbital make-up of the electronic states", "method": {"name": "r²SCAN, with Löwdin's projections of the states", "program": "our DFT code", "known_error": "In our tests on 61 crystals, our DFT code and VASP agreed within 0.05 eV on a centre and 1 point on a share nine times in ten, but another choice of orbitals often changes a share by 10 to 60% of itself, and typically moves a centre by 0.1 eV, or by 0.3 for an early metal's d and 0.7 for a metal's p."}, "notes": ["Our DFT code projects the states on free atoms' orbitals, made orthogonal by Löwdin's method, and our own script averages over energy, so counts and shares are approximate.", "A shell's centre is the mean energy of the middle 80% of its filled states, over all its element's atoms, and its marks are the means around their 10% and 90% points. Its count includes its share of the bonds, so a formally empty shell has one too.", "Energies are from the valence-band top, and states are counted down to −17 eV. A shell may have gaps between its marks, so its centre is a mean and needn't be a level. Weight in a distant band can pull a mark far out, and the centre too.", "The shares of the highest filled and the lowest empty state are means over any states that are degenerate with them. Those within 0.3 eV can differ, since a flatter band nearby can outweigh that state.", "The rest of the states lies in shells that aren't named, such as most elements' outer s, or in no orbital, as between the atoms. Most metals' empty p shells aren't projected on, so their neighbours' counts and shares take in part of that weight.", "The remaining notes are on the crystal's structure and ground state.", "r²SCAN can choose the wrong magnetic order, or give one to a crystal that really has none."], "caution": "The crystal's structure or ground state is in some doubt; see the notes after the results.", "structure": {"cell": {"a": 7.168, "b": 7.218, "c": 10.189}, "sites": [["Mg", "4e", 0, 0.25, 0.6266], ["Al", "4c", 0.25, 0.25, 0.25], ["Cr", "4a", 0, 0, 0], ["S", "8h", 0, 0.0246, 0.2379], ["S", "8i", 0.2263, 0.25, 0.013]], "relaxed_in": "r²SCAN", "starting_structure": "a calculated one from the Materials Project"}, "values": {"filled_shells": {"Al 3p": {"electrons_per_atom": 1.7, "centre_eV": null, "lower_mark_eV": null, "upper_mark_eV": -1.6}, "Cr 3d": {"electrons_per_atom": 4.6, "centre_eV": -1.6, "lower_mark_eV": -4.6, "upper_mark_eV": -0.4}, "S 3p": {"electrons_per_atom": 4.9, "centre_eV": -2.32, "lower_mark_eV": -4.6, "upper_mark_eV": -0.5}}, "shares_within_0.3_eV_of_the_valence_band_top_percent": {"S 3p": 72, "Cr 3d": 24, "Al 3p": 1, "the rest": 2}, "shares_within_0.3_eV_of_the_conduction_band_bottom_percent": {"Cr 3d": 56, "S 3p": 29, "Al 3p": 1, "the rest": 14}, "shares_of_the_highest_filled_state_percent": {"S 3p": 98, "the rest": 2}, "shares_of_the_lowest_empty_state_percent": {"Cr 3d": 59, "S 3p": 25, "Al 3p": 1, "the rest": 16}}, "ground_state": {"method": "r²SCAN", "program": "our DFT code", "energy_above_hull_meV_per_atom": 5, "magnetic_order": "antiferromagnetic"}, "notes_on_the_results": {"notes": ["Part of Al 3p lies far down, among the s bands, which pull its lower mark down to −12.7 eV, and can pull its centre too, which comes out at −6.91 eV, so neither is given as a value.", "The remaining notes are on the crystal's structure and ground state.", "Without a U, the gap in r²SCAN of a compound with moments on an open d shell can be several times too narrow."]}, "run_times": {"this_property": ["Our DFT code, r²SCAN single point with density of states (28 atoms, 48 k-points, 384-point k-mesh for the density of states, spin-polarised): 1.8 min on 16 vCPUs (AMD EPYC)."]}}